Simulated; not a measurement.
{"formula": "Co3Mn3Sb2O16", "space_group": "P1", "property": "Mössbauer parameters", "of": {"nucleus": "121Sb"}, "method": {"name": "r²SCAN", "program": "dft", "known_error": "In our tests its isomer shifts missed 16 measured ones by 0.5 mm/s on average, and its quadrupole couplings missed 83 measured ones of various elements, three of them Sb's, by 10% in the median."}, "notes": ["The parameters are for atoms at rest. Velocities are for the γ ray of 37.13 keV. They are calculated without the U, on the structure and in the magnetic order that r²SCAN+U gave. The coupling is eQVzz, for the ground level's tabulated quadrupole moment Q of −543 mb (Stone, IAEA, INDC(NDS)-0833, 2021). A site's number counts its element's sites in the structure's order.", "The hyperfine field rests on the calculated magnetic order, leaves out its orbital and dipolar parts, and isn't given as a value. At Sb in Pd₂MnSb it was 15% too large (Phys. Rev. C 13, OSTI 7362589).", "The isomer shift is against InSb, from the density at the nucleus by a straight line that is fitted to the measured shifts of 16 sites. In our tests that line put InSb itself at +0.47 mm/s, and not at zero. How well it ranks similar crystals hasn't been tested.", "Spin–orbit coupling is left out, which can move the gradients at and beside Sb. In our tests it moved some heavy elements' by next to nothing, and Bi's in Bi₂Se₃ by over half.", "The gradients are those of the magnetic state, whose order, uneven filling of the orbitals or slight distortion can give a site a gradient or an asymmetry that the structure's symmetry forbids.", "The remaining notes are on the crystal's structure and ground state.", "In our tests on oxides, the gap in r²SCAN with a U missed measured ones by 0.5 eV on average, and was about as often too wide as too narrow.", "r²SCAN+U can choose the wrong magnetic order, or give one to a crystal that really has none."], "caution": "The crystal's structure or ground state is in some doubt; see the notes after the results.", "structure": {"cell": {"a": 5.662, "b": 5.669, "c": 9.088, "alpha": 89.96, "beta": 89.72, "gamma": 60.03}, "sites": [["Co", "1a", 0, 0, 0], ["Co", "1a", -0.0006, 0.4942, 0.0007], ["Co", "1a", 0.1709, 0.6641, 0.5003], ["Mn", "1a", 0.496, 1, -0.0013], ["Mn", "1a", 0.6647, 0.6655, 0.4987], ["Mn", "1a", 0.6654, 0.1685, 0.4985], ["Sb", "1a", 0.157, 0.1718, 0.7234], ["Sb", "1a", 0.4906, 0.5062, 0.2206], ["O", "1a", 0.147, 0.6762, 0.1138], ["O", "1a", 0.1626, 0.1612, 0.103], ["O", "1a", 0.3139, 0.8628, 0.8781], ["O", "1a", 0.316, 0.3124, 0.8771], ["O", "1a", 0.3511, 0.3487, 0.3768], ["O", "1a", 0.3507, 0.8003, 0.3778], ["O", "1a", 0.502, 0.9978, 0.6118], ["O", "1a", 0.503, 0.4977, 0.6046], ["O", "1a", 0.6665, 0.6738, 0.1129], ["O", "1a", 0.6668, 0.1586, 0.1116], ["O", "1a", 0.7995, 0.35, 0.376], ["O", "1a", 0.8324, 0.8335, 0.3994], ["O", "1a", 0.8349, 0.8343, 0.9021], ["O", "1a", 0.862, 0.3124, 0.8812], ["O", "1a", 0.9893, 0.5126, 0.6142], ["O", "1a", 0.991, 0.9972, 0.6131]], "relaxed_in": "r²SCAN+U (U = 2.3 eV on Co and 1.7 eV on Mn)", "starting_structure": "a calculated one from the Materials Project"}, "values": {"sites": {"Sb1": {"isomer_shift_mm_per_s": 7.04, "quadrupole_coupling_mm_per_s": 2.89, "Vzz_1e21_V_per_m2": -6.6, "asymmetry": 0.35, "Vzz_axis": "at 54° to its shortest bond (to O)", "contact_hyperfine_field_T": null}, "Sb2": {"isomer_shift_mm_per_s": 7.09, "quadrupole_coupling_mm_per_s": 2.66, "Vzz_1e21_V_per_m2": -6.07, "asymmetry": 0.28, "Vzz_axis": "at 51° to its shortest bond (to O)", "contact_hyperfine_field_T": null}}, "mean_isomer_shift_mm_per_s": 7.06}, "ground_state": {"method": "r²SCAN+U", "program": "dft", "energy_above_hull_meV_per_atom": 85, "magnetic_order": "antiferromagnetic"}, "notes_on_the_results": {"notes": ["At Sb1 the calculation gives a contact hyperfine field of size 8.2 T.", "At Sb2 the calculation gives a contact hyperfine field of size 21.1 T.", "By Löwdin's projections, Sb1's valence shell holds 1.03 s and 1.73 p electrons, of which the p orbital along the axis of Vzz holds 0.61 electrons, and the two across it 0.56 each on average; Sb2's valence shell holds 1.03 s and 1.73 p electrons, of which the p orbital along the axis of Vzz holds 0.60 electrons, and the two across it 0.56 each on average. These counts move charge from anions to cations, so they compare only between sites with like neighbours, and to about 0.03 electron. In our tests an imbalance of under 0.2 electron followed the gradient poorly. In a few test crystals an s electron was worth about −19 mm/s of shift, and a p electron +1.", "The remaining notes are on the crystal's structure and ground state.", "The crystal's structure is within 0.1 Å of space group Cm.", "The electrons with a U may settle in several states, and this is the lowest that a search found in this cell."]}, "run_times": {"this_property": ["r²SCAN single point, 3 runs (48 atoms, spin-polarised): from 4.5 min (24 k-points) to 16 min (80 k-points) on 16 vCPUs (AMD EPYC), summing to 34 min.", "r²SCAN single point with electric field gradients (48 atoms, 80 k-points, spin-polarised): 13 min on 16 vCPUs (AMD EPYC).", "Together these used 13 vCPU-hours."]}}